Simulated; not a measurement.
{"material": "amorphous Ti₀.₉Si₀.₁O₂ on Si₃Ge", "family": "amorphous insulators on silicon, germanium and other cubic channels", "design": {"channel": "Si3Ge", "host": "Ti", "guest": "Si", "share": 0.1, "nitrogen": 0}, "what": "one periodic stack of amorphous Ti₀.₉Si₀.₁O₂ and Si₃Ge(001), with two interfaces", "formula": "Ti36Ge24O96Si68", "method": "A stack is periodic, with two abrupt interfaces on Si₃Ge(001), and has no native oxide, interlayer, hydrogen or fixed charge. The insulator has just enough extra anions to take the electrons of the faces' cut bonds. The channel is an unstrained, ordered cell of eight atoms, and not a random alloy. The insulator was melted and quenched between the faces by the learned potential PET-MAD, with every mass set to 25 u, under restraints that keep the channel whole, its back bonds free of anions, the anions apart and the film unpolarised. Then r²SCAN relaxed it for up to about eight steps at one k-point, with the channel's inner planes held, and lined up the two sides by the potentials at their atoms. The insulator's edges are medians over 6 cells of the glass alone, which PET-MAD quenched and r²SCAN relaxed. They are from PBE0 with 1/ε∞ of exact exchange, in one snapshot of PET-MAD's zero-point and 300 K vibrations. The channel's edges are HSE06's at r²SCAN's lattice, with the valence edge raised as spin–orbit coupling raises r²SCAN's. The code is our DFT code, but for the channel's lattice and spin–orbit shift and the glass's ε∞, which are VASP's.", "check_against_measurements": {"summary": "This method failed its check, against internal photoemission from one group on 12 channels and photoemission from seven groups on silicon. Between channels, a change in the insulator's conduction edge over the channel's valence edge was 0.68 eV off (root mean square), where 0.5 was allowed and predicting no change gives 0.70. A change of insulator was 0.69 eV off for electrons, against 0.64, and 0.87 for holes, against 0.92. Without silica, both were about twice as far off as predicting no change. Against internal photoemission, the conduction edges of insulators other than silica lay 0.5 eV too low on silicon, on average, and 0.5 eV too high on germanium. Barriers for holes were 0.7 eV too high on average, and Al₂O₃'s and HfO₂'s on silicon 0.9 to 2.3 eV too high. Nine of the alloy channels weren't compared, SiGe among them. The channel's gap, which the barrier for electrons subtracts, is unchecked, as are the density, the permittivity and the bonds.", "properties": {}}, "caveats": ["The potential feels no long-range field, and it sets where the ions near the interface end up, and so the interface's dipole. Melting eight pairs again in r²SCAN moved their mean barriers by up to 0.7 eV, and the standard errors leave that out.", "A stack has a gap if r²SCAN gives it over 0.3 eV at its one k-point. The others are averaged in, and the mean is unsound if they are the majority.", "By our own rule, a cell is partly crystallised if its cations' strongest Bragg peak is over half a perfect crystal's. Glassy ones have 0.15 to 0.4 of it, and some lie between.", "The hybrid's gaps of these glasses can miss those of real films by about 2 eV either way. Silica's is 9.9 eV against a measured 8.9 (Afanas'ev and Stesmans, 2000)."], "against_photoemission": "This very pair wasn't compared. In the check's TiO₂ on Si, the barrier for holes is 1.13 eV above one group's measured value. This design may miss by another amount.", "this_stack": {"electron_barrier_ev": 0.571, "hole_barrier_ev": 3.515, "r2scan_gap_at_one_k_point_ev": 0.509}, "mean_of_all_stacks": {"electron_barrier_ev": 0.459, "hole_barrier_ev": 3.626, "percent_with_a_gap": 50.0}, "partly_crystallised": false, "strongest_bragg_peak_of_the_cations": 0.233, "mean_atom_of_the_channel_faces": {"bonds_to_insulator_anions": 2.0, "bonds_to_insulator_cations": 0.0, "bonds_along_the_face": 0.0, "share_with_under_four_bonds": 0.0}, "largest_force_left_ev_angstrom": 0.076, "quench_ps": 13.8, "structure_from_learned_potential": {"lattice_angstrom": [[10.99, 0.0, 0.0], [0.0, 10.99, 0.0], [0.0, 0.0, 31.649]], "sites_fractional": [["Si", 0.0273, 0.0244, 0.4415], ["Si", 0.233, 0.2319, 0.4338], ["Si", 0.0242, 0.5196, 0.4327], ["Si", 0.2291, 0.7208, 0.4321], ["Si", 0.5281, 0.0302, 0.4341], ["Si", 0.7316, 0.2345, 0.4364], ["Si", 0.5293, 0.5199, 0.4335], ["Si", 0.7378, 0.7241, 0.4313], ["Ge", 0.1255, 0.3725, 0.3908], ["Si", 0.38, 0.1292, 0.3917], ["Ge", 0.1207, 0.8745, 0.3943], ["Si", 0.3808, 0.6238, 0.3915], ["Ge", 0.6262, 0.3712, 0.3907], ["Si", 0.8802, 0.1264, 0.3961], ["Ge", 0.6267, 0.8754, 0.393], ["Si", 0.8825, 0.6248, 0.3893], ["Si", 0.9973, 0.2483, 0.3484], ["Ge", 0.252, 0.9993, 0.3489], ["Si", 0.0003, 0.7535, 0.3471], ["Ge", 0.2541, 0.4995, 0.3473], ["Si", 0.4988, 0.2512, 0.3469], ["Ge", 0.756, 0.0019, 0.3492], ["Si", 0.5, 0.7525, 0.348], ["Ge", 0.7535, 0.4994, 0.3469], ["Si", 0.1236, 0.1264, 0.3038], ["Si", 0.3764, 0.3736, 0.3038], ["Si", 0.1236, 0.6264, 0.3038], ["Si", 0.3764, 0.8736, 0.3038], ["Si", 0.6236, 0.1264, 0.3038], ["Si", 0.8764, 0.3736, 0.3038], ["Si", 0.6236, 0.6264, 0.3038], ["Si", 0.8764, 0.8736, 0.3038], ["Si", 0.9986, 0.0014, 0.2614], ["Si", 0.2514, 0.2486, 0.2614], ["Si", 0.9986, 0.5014, 0.2614], ["Si", 0.2514, 0.7486, 0.2614], ["Si", 0.4986, 0.0014, 0.2614], ["Si", 0.7514, 0.2486, 0.2614], ["Si", 0.4986, 0.5014, 0.2614], ["Si", 0.7514, 0.7486, 0.2614], ["Ge", 0.1236, 0.3736, 0.218], ["Si", 0.3764, 0.1264, 0.218], ["Ge", 0.1236, 0.8736, 0.218], ["Si", 0.3764, 0.6264, 0.218], ["Ge", 0.6236, 0.3736, 0.218], ["Si", 0.8764, 0.1264, 0.218], ["Ge", 0.6236, 0.8736, 0.218], ["Si", 0.8764, 0.6264, 0.218], ["Si", 0.9986, 0.2486, 0.1736], ["Ge", 0.2514, 0.0014, 0.1736], ["Si", 0.9986, 0.7486, 0.1736], ["Ge", 0.2514, 0.5014, 0.1736], ["Si", 0.4986, 0.2486, 0.1736], ["Ge", 0.7514, 0.0014, 0.1736], ["Si", 0.4986, 0.7486, 0.1736], ["Ge", 0.7514, 0.5014, 0.1736], ["Si", 0.1236, 0.1264, 0.1302], ["Si", 0.3764, 0.3736, 0.1302], ["Si", 0.1236, 0.6264, 0.1302], ["Si", 0.3764, 0.8736, 0.1302], ["Si", 0.6236, 0.1264, 0.1302], ["Si", 0.8764, 0.3736, 0.1302], ["Si", 0.6236, 0.6264, 0.1302], ["Si", 0.8764, 0.8736, 0.1302], ["Si", 0.0006, 0.0038, 0.0877], ["Si", 0.2473, 0.2487, 0.0886], ["Si", 0.9995, 0.5033, 0.0904], ["Si", 0.249, 0.7492, 0.0875], ["Si", 0.5018, 0.9982, 0.0869], ["Si", 0.7502, 0.2448, 0.0875], ["Si", 0.4997, 0.5015, 0.0869], ["Si", 0.744, 0.7522, 0.0885], ["Ge", 0.1135, 0.3717, 0.0475], ["Si", 0.3703, 0.122, 0.0471], ["Ge", 0.1201, 0.8734, 0.0446], ["Si", 0.377, 0.631, 0.0441], ["Ge", 0.6162, 0.3618, 0.0447], ["Si", 0.8807, 0.1277, 0.0435], ["Ge", 0.6183, 0.8661, 0.0408], ["Si", 0.8748, 0.6281, 0.0505], ["Si", 0.9763, 0.2771, 0.0003], ["Ge", 0.2614, 0.9869, 0.9994], ["Si", 0.976, 0.7617, 0.0057], ["Ge", 0.2617, 0.4792, 0.0058], ["Si", 0.466, 0.2578, 0.0024], ["Ge", 0.7771, 0.9755, 0.0014], ["Si", 0.4682, 0.7685, 0.9956], ["Ge", 0.7685, 0.4813, 0.0095], ["O", 0.7803, 0.7321, 0.8642], ["O", 0.4229, 0.8144, 0.6614], ["O", 0.5228, 0.5729, 0.6968], ["O", 0.6233, 0.8709, 0.5921], ["Ti", 0.789, 0.6139, 0.6677], ["O", 0.4624, 0.2407, 0.5432], ["Ti", 0.8508, 0.4149, 0.5148], ["O", 0.8752, 0.376, 0.9858], ["O", 0.2147, 0.0484, 0.9501], ["O", 0.0233, 0.8587, 0.861], ["Ti", 0.1824, 0.88, 0.8684], ["O", 0.8453, 0.9739, 0.6324], ["O", 0.3649, 0.3079, 0.6238], ["O", 0.1446, 0.6084, 0.589], ["Ti", 0.217, 0.783, 0.7131], ["Ti", 0.9422, 0.9094, 0.7545], ["Ti", 0.3722, 0.5111, 0.7133], ["O", 0.9879, 0.423, 0.7484], ["Ti", 0.3246, 0.4362, 0.9047], ["O", 0.2767, 0.7873, 0.8299], ["O", 0.8844, 0.8604, 0.9842], ["O", 0.696, 0.5657, 0.971], ["Si", 0.5437, 0.769, 0.5661], ["O", 0.2314, 0.9364, 0.6807], ["O", 0.4565, 0.6694, 0.8002], ["Ti", 0.0299, 0.2734, 0.5922], ["O", 0.5428, 0.0168, 0.7], ["Ti", 0.5767, 0.0074, 0.8433], ["O", 0.9944, 0.1383, 0.8868], ["O", 0.2355, 0.9953, 0.5246], ["O", 0.5543, 0.6516, 0.8748], ["O", 0.3875, 0.4496, 0.8441], ["Ti", 0.8698, 0.8532, 0.8404], ["O", 0.0892, 0.1789, 0.6652], ["O", 0.1467, 0.3726, 0.6185], ["O", 0.0521, 0.6753, 0.9744], ["O", 0.6358, 0.62, 0.4432], ["O", 0.7813, 0.9289, 0.7333], ["O", 0.7301, 0.5705, 0.8084], ["O", 0.1874, 0.5341, 0.8001], ["O", 0.1344, 0.1274, 0.4471], ["Ti", 0.844, 0.57, 0.8639], ["Ti", 0.616, 0.6856, 0.8257], ["O", 0.2556, 0.3876, 0.7014], ["O", 0.7373, 0.4996, 0.895], ["Ti", 0.5938, 0.5698, 0.9252], ["O", 0.4216, 0.0487, 0.6184], ["O", 0.1377, 0.7322, 0.6639], ["O", 0.1902, 0.0758, 0.7628], ["O", 0.4768, 0.4513, 0.9247], ["Si", 0.4402, 0.3625, 0.8058], ["O", 0.5085, 0.6959, 0.9545], ["Ti", 0.4044, 0.982, 0.6699], ["O", 0.4233, 0.4355, 0.7625], ["O", 0.8198, 0.5953, 0.7231], ["O", 0.6117, 0.2341, 0.623], ["O", 0.802, 0.7694, 0.4753], ["Ti", 0.8338, 0.4888, 0.7664], ["Ti", 0.141, 0.1631, 0.917], ["O", 0.8294, 0.7875, 0.5605], ["O", 0.3245, 0.4599, 0.5511], ["O", 0.8881, 0.2391, 0.6231], ["O", 0.348, 0.5608, 0.6461], ["O", 0.3783, 0.8811, 0.9844], ["Ti", 0.3944, 0.3627, 0.5124], ["Ti", 0.4676, 0.1999, 0.5993], ["Ti", 0.7422, 0.3304, 0.6129], ["Si", 0.6943, 0.2658, 0.7958], ["O", 0.1916, 0.794, 0.9159], ["O", 0.3611, 0.356, 0.9911], ["O", 0.0747, 0.8662, 0.5813], ["Si", 0.767, 0.7134, 0.5215], ["O", 0.5963, 0.8522, 0.8108], ["O", 0.9646, 0.4595, 0.4735], ["O", 0.4672, 0.977, 0.4769], ["O", 0.207, 0.0496, 0.8626], ["O", 0.6202, 0.7315, 0.5247], ["Ti", 0.2592, 0.4967, 0.6022], ["O", 0.7837, 0.1515, 0.6944], ["O", 0.6767, 0.73, 0.6545], ["O", 0.5407, 0.9492, 0.8954], ["O", 0.9536, 0.0167, 0.7988], ["O", 0.3562, 0.8628, 0.7446], ["O", 0.0576, 0.2308, 0.9615], ["Ti", 0.4144, 0.8456, 0.795], ["Ti", 0.0809, 0.9859, 0.5415], ["Ti", 0.2406, 0.2773, 0.6627], ["O", 0.5227, 0.649, 0.5945], ["O", 0.4145, 0.8262, 0.5532], ["O", 0.1301, 0.6178, 0.4465], ["Ti", 0.2299, 0.1448, 0.8121], ["O", 0.286, 0.2922, 0.4768], ["Ti", 0.6828, 0.0542, 0.7265], ["O", 0.9972, 0.9802, 0.4896], ["O", 0.7429, 0.3537, 0.758], ["O", 0.6537, 0.1291, 0.7796], ["O", 0.7773, 0.3038, 0.4782], ["Ti", 0.4926, 0.6701, 0.6512], ["O", 0.9328, 0.4772, 0.8217], ["O", 0.8033, 0.5721, 0.5236], ["O", 0.3113, 0.1423, 0.6893], ["O", 0.3615, 0.2394, 0.8067], ["O", 0.5799, 0.3343, 0.8167], ["O", 0.2873, 0.7788, 0.4746], ["O", 0.2534, 0.5843, 0.8817], ["O", 0.7386, 0.3628, 0.5598], ["O", 0.0676, 0.1277, 0.57], ["Ti", 0.7721, 0.8344, 0.6135], ["O", 0.7794, 0.9951, 0.8532], ["Ti", 0.8962, 0.1161, 0.8428], ["O", 0.1094, 0.2603, 0.8145], ["Ti", 0.0689, 0.4155, 0.7962], ["O", 0.2817, 0.6356, 0.7294], ["O", 0.0909, 0.8267, 0.7448], ["O", 0.5079, 0.183, 0.9612], ["Ti", 0.9083, 0.1003, 0.6632], ["O", 0.8088, 0.2478, 0.8278], ["O", 0.9006, 0.7054, 0.6356], ["O", 0.9917, 0.0136, 0.7055], ["O", 0.7552, 0.4715, 0.6436], ["O", 0.7303, 0.042, 0.9533], ["Ti", 0.1236, 0.6401, 0.9233], ["Ti", 0.1608, 0.0648, 0.706], ["O", 0.9917, 0.5988, 0.8939], ["Ti", 0.3539, 0.8959, 0.5068], ["O", 0.8832, 0.7875, 0.7892], ["Ti", 0.3092, 0.6043, 0.827], ["O", 0.9759, 0.3627, 0.5511], ["O", 0.2459, 0.2901, 0.9025], ["O", 0.4241, 0.0015, 0.8187], ["O", 0.6311, 0.1292, 0.4489], ["Ti", 0.0634, 0.7305, 0.6151], ["O", 0.6084, 0.152, 0.8738], ["Ti", 0.5939, 0.0839, 0.9247], ["O", 0.2227, 0.51, 0.9514], ["O", 0.4859, 0.459, 0.4777]]}, "structure_after_r2scan": {"lattice_angstrom": [[10.99, 0.0, 0.0], [0.0, 10.99, 0.0], [0.0, 0.0, 31.649]], "sites_fractional": [["Si", 0.0279, 0.026, 0.4392], ["Si", 0.2342, 0.2319, 0.4324], ["Si", 0.0208, 0.5247, 0.4306], ["Si", 0.229, 0.7207, 0.4317], ["Si", 0.5275, 0.0305, 0.432], ["Si", 0.7306, 0.2336, 0.4345], ["Si", 0.5302, 0.5211, 0.4315], ["Si", 0.739, 0.7239, 0.4293], ["Ge", 0.1242, 0.3738, 0.3911], ["Si", 0.3802, 0.1304, 0.3906], ["Ge", 0.122, 0.8747, 0.3941], ["Si", 0.3801, 0.6249, 0.3914], ["Ge", 0.6265, 0.3716, 0.3897], ["Si", 0.8803, 0.1274, 0.3954], ["Ge", 0.6268, 0.8755, 0.3924], ["Si", 0.8821, 0.6276, 0.3872], ["Si", 0.9978, 0.2488, 0.3479], ["Ge", 0.2524, 0.0001, 0.3481], ["Si", 0.0019, 0.755, 0.3461], ["Ge", 0.2539, 0.5001, 0.347], ["Si", 0.4991, 0.2516, 0.3459], ["Ge", 0.7564, 0.0029, 0.3484], ["Si", 0.4998, 0.752, 0.3475], ["Ge", 0.7535, 0.5, 0.3458], ["Si", 0.1236, 0.1264, 0.3038], ["Si", 0.3764, 0.3736, 0.3038], ["Si", 0.1236, 0.6264, 0.3038], ["Si", 0.3764, 0.8736, 0.3038], ["Si", 0.6236, 0.1264, 0.3038], ["Si", 0.8764, 0.3736, 0.3038], ["Si", 0.6236, 0.6264, 0.3038], ["Si", 0.8764, 0.8736, 0.3038], ["Si", 0.9986, 0.0014, 0.2614], ["Si", 0.2514, 0.2486, 0.2614], ["Si", 0.9986, 0.5014, 0.2614], ["Si", 0.2514, 0.7486, 0.2614], ["Si", 0.4986, 0.0014, 0.2614], ["Si", 0.7514, 0.2486, 0.2614], ["Si", 0.4986, 0.5014, 0.2614], ["Si", 0.7514, 0.7486, 0.2614], ["Ge", 0.1236, 0.3736, 0.218], ["Si", 0.3764, 0.1264, 0.218], ["Ge", 0.1236, 0.8736, 0.218], ["Si", 0.3764, 0.6264, 0.218], ["Ge", 0.6236, 0.3736, 0.218], ["Si", 0.8764, 0.1264, 0.218], ["Ge", 0.6236, 0.8736, 0.218], ["Si", 0.8764, 0.6264, 0.218], ["Si", 0.9986, 0.2486, 0.1736], ["Ge", 0.2514, 0.0014, 0.1736], ["Si", 0.9986, 0.7486, 0.1736], ["Ge", 0.2514, 0.5014, 0.1736], ["Si", 0.4986, 0.2486, 0.1736], ["Ge", 0.7514, 0.0014, 0.1736], ["Si", 0.4986, 0.7486, 0.1736], ["Ge", 0.7514, 0.5014, 0.1736], ["Si", 0.1236, 0.1264, 0.1302], ["Si", 0.3764, 0.3736, 0.1302], ["Si", 0.1236, 0.6264, 0.1302], ["Si", 0.3764, 0.8736, 0.1302], ["Si", 0.6236, 0.1264, 0.1302], ["Si", 0.8764, 0.3736, 0.1302], ["Si", 0.6236, 0.6264, 0.1302], ["Si", 0.8764, 0.8736, 0.1302], ["Si", 0.0012, 0.0037, 0.0875], ["Si", 0.2473, 0.2486, 0.0884], ["Si", 0.9997, 0.5029, 0.09], ["Si", 0.2487, 0.7494, 0.0875], ["Si", 0.5016, 0.9979, 0.0867], ["Si", 0.7492, 0.2458, 0.0869], ["Si", 0.5001, 0.5008, 0.0867], ["Si", 0.7446, 0.7513, 0.0881], ["Ge", 0.1141, 0.3717, 0.0461], ["Si", 0.3704, 0.1222, 0.0465], ["Ge", 0.1204, 0.8736, 0.0436], ["Si", 0.3758, 0.63, 0.0439], ["Ge", 0.616, 0.3635, 0.0429], ["Si", 0.8808, 0.128, 0.0431], ["Ge", 0.6187, 0.8666, 0.0398], ["Si", 0.8748, 0.6272, 0.0495], ["Si", 0.9752, 0.277, 0.9997], ["Ge", 0.2633, 0.9866, 0.9989], ["Si", 0.9748, 0.7624, 0.0052], ["Ge", 0.2634, 0.478, 0.0051], ["Si", 0.4649, 0.2577, 0.0017], ["Ge", 0.7785, 0.9765, 0.0013], ["Si", 0.4667, 0.7675, 0.9961], ["Ge", 0.7695, 0.4823, 0.0079], ["O", 0.7843, 0.7286, 0.8622], ["O", 0.4289, 0.8189, 0.6588], ["O", 0.5271, 0.5725, 0.6931], ["O", 0.6292, 0.8818, 0.591], ["Ti", 0.7954, 0.6197, 0.6655], ["O", 0.4694, 0.2465, 0.5421], ["Ti", 0.8437, 0.4192, 0.5118], ["O", 0.8752, 0.3758, 0.9842], ["O", 0.2136, 0.0466, 0.9486], ["O", 0.0252, 0.8576, 0.8581], ["Ti", 0.1846, 0.8797, 0.8669], ["O", 0.8565, 0.9781, 0.6297], ["O", 0.3655, 0.314, 0.6213], ["O", 0.1411, 0.6032, 0.5876], ["Ti", 0.2232, 0.7848, 0.7109], ["Ti", 0.9449, 0.9098, 0.7522], ["Ti", 0.3783, 0.5112, 0.7104], ["O", 0.9886, 0.425, 0.7452], ["Ti", 0.3238, 0.4354, 0.9041], ["O", 0.277, 0.7863, 0.8283], ["O", 0.8835, 0.8606, 0.983], ["O", 0.7059, 0.5654, 0.9664], ["Si", 0.5466, 0.7831, 0.5646], ["O", 0.2385, 0.9394, 0.6792], ["O", 0.456, 0.6674, 0.7989], ["Ti", 0.0284, 0.277, 0.5865], ["O", 0.5483, 0.0215, 0.6956], ["Ti", 0.5807, 0.002, 0.8445], ["O", 0.9948, 0.1363, 0.884], ["O", 0.2343, 0.001, 0.5206], ["O", 0.5546, 0.6554, 0.8743], ["O", 0.3877, 0.4487, 0.8417], ["Ti", 0.8714, 0.8503, 0.8384], ["O", 0.092, 0.1815, 0.6657], ["O", 0.1474, 0.3678, 0.6144], ["O", 0.0503, 0.6787, 0.9722], ["O", 0.6371, 0.6203, 0.4419], ["O", 0.7857, 0.9295, 0.7297], ["O", 0.7294, 0.5707, 0.8054], ["O", 0.1877, 0.5366, 0.7963], ["O", 0.1346, 0.1287, 0.4459], ["Ti", 0.845, 0.5667, 0.8628], ["Ti", 0.615, 0.6824, 0.8245], ["O", 0.256, 0.3929, 0.6972], ["O", 0.7345, 0.4957, 0.891], ["Ti", 0.5924, 0.5722, 0.925], ["O", 0.4231, 0.0553, 0.6151], ["O", 0.1497, 0.7374, 0.6603], ["O", 0.1951, 0.0751, 0.7619], ["O", 0.4772, 0.4512, 0.9226], ["Si", 0.44, 0.3612, 0.8036], ["O", 0.5064, 0.6919, 0.955], ["Ti", 0.4089, 0.9877, 0.6665], ["O", 0.4251, 0.4329, 0.7597], ["O", 0.8228, 0.6021, 0.7212], ["O", 0.6124, 0.2415, 0.6242], ["O", 0.8059, 0.7669, 0.4733], ["Ti", 0.8336, 0.4927, 0.764], ["Ti", 0.1402, 0.1629, 0.9166], ["O", 0.8298, 0.7877, 0.5588], ["O", 0.3253, 0.4648, 0.5488], ["O", 0.8936, 0.2428, 0.6208], ["O", 0.3528, 0.5652, 0.6419], ["O", 0.3782, 0.8798, 0.9826], ["Ti", 0.3969, 0.365, 0.5105], ["Ti", 0.4721, 0.2075, 0.5979], ["Ti", 0.7459, 0.3328, 0.6125], ["Si", 0.6961, 0.2668, 0.7927], ["O", 0.1924, 0.7923, 0.9135], ["O", 0.3602, 0.3548, 0.9882], ["O", 0.0796, 0.8632, 0.5772], ["Si", 0.7639, 0.7167, 0.5194], ["O", 0.5986, 0.848, 0.81], ["O", 0.9509, 0.4717, 0.471], ["O", 0.4653, 0.976, 0.4747], ["O", 0.2074, 0.0497, 0.8605], ["O", 0.6194, 0.75, 0.5218], ["Ti", 0.2609, 0.4949, 0.5998], ["O", 0.7895, 0.1543, 0.6917], ["O", 0.6829, 0.7338, 0.6514], ["O", 0.5446, 0.9473, 0.8963], ["O", 0.9564, 0.0196, 0.7955], ["O", 0.3608, 0.8628, 0.7437], ["O", 0.0547, 0.2323, 0.9595], ["Ti", 0.4165, 0.8449, 0.7945], ["Ti", 0.0816, 0.9865, 0.5383], ["Ti", 0.2411, 0.278, 0.6602], ["O", 0.5296, 0.6593, 0.5916], ["O", 0.4154, 0.839, 0.5537], ["O", 0.128, 0.6193, 0.4459], ["Ti", 0.2255, 0.1484, 0.8115], ["O", 0.2882, 0.2925, 0.4757], ["Ti", 0.6883, 0.0561, 0.7228], ["O", 0.996, 0.9811, 0.4876], ["O", 0.7425, 0.3579, 0.7553], ["O", 0.6591, 0.1315, 0.7749], ["O", 0.7739, 0.3035, 0.477], ["Ti", 0.4948, 0.673, 0.648], ["O", 0.9331, 0.4808, 0.8182], ["O", 0.7873, 0.5731, 0.5235], ["O", 0.3158, 0.1454, 0.6869], ["O", 0.3595, 0.2388, 0.8044], ["O", 0.5795, 0.33, 0.8141], ["O", 0.2872, 0.7759, 0.4751], ["O", 0.2511, 0.5805, 0.8795], ["O", 0.7391, 0.3605, 0.5596], ["O", 0.0655, 0.1273, 0.5678], ["Ti", 0.7781, 0.8393, 0.6113], ["O", 0.7819, 0.9928, 0.8503], ["Ti", 0.8971, 0.1161, 0.8403], ["O", 0.1044, 0.2621, 0.8116], ["Ti", 0.0682, 0.4185, 0.7929], ["O", 0.289, 0.6366, 0.7261], ["O", 0.0945, 0.8265, 0.7418], ["O", 0.5083, 0.1836, 0.96], ["Ti", 0.9165, 0.1038, 0.6612], ["O", 0.8105, 0.2489, 0.8248], ["O", 0.9079, 0.7113, 0.6343], ["O", 0.9978, 0.0142, 0.7036], ["O", 0.7641, 0.4775, 0.6412], ["O", 0.7347, 0.0436, 0.952], ["Ti", 0.123, 0.6382, 0.9227], ["Ti", 0.1661, 0.066, 0.7052], ["O", 0.993, 0.5948, 0.8924], ["Ti", 0.3531, 0.8976, 0.5054], ["O", 0.8869, 0.7873, 0.7866], ["Ti", 0.3083, 0.6024, 0.8254], ["O", 0.9766, 0.3662, 0.5454], ["O", 0.2447, 0.2891, 0.9001], ["O", 0.4294, 0.9981, 0.819], ["O", 0.63, 0.1289, 0.4474], ["Ti", 0.0692, 0.7318, 0.6125], ["O", 0.6124, 0.1477, 0.8726], ["Ti", 0.5975, 0.0852, 0.925], ["O", 0.2237, 0.5109, 0.95], ["O", 0.4892, 0.4595, 0.4764]]}, "definitions": "The barrier for holes is the channel's valence edge less the insulator's, and that for electrons is the insulator's conduction edge less the channel's. By our own rule, the glass's valence edge passes over one filled level for every 20 anions, which in oxides usually puts it 0.2 to 0.7 eV under the highest, and with nitrogen can put it further. Its conduction edge passes over up to as many empty levels that are spread over fewer than ten atoms.", "run_times": ["r²SCAN and HSE06 on the channel's crystal in our DFT code (8 atoms): 120 s on 16 vCPUs (Intel Xeon).", "melt, quench and vibrations of the glass with PET-MAD, 6 runs (108 atoms): 3,238 to 3,544 s each on 4 vCPUs (AMD EPYC).", "r²SCAN relaxation of the glass in our DFT code, 6 runs (108 atoms): 211 to 749 s each on 16 vCPUs (AMD EPYC, Intel Xeon).", "levels of the glass in our DFT code, once with HSE06 and twice with dielectric-dependent PBE0, 6 runs (108 atoms): 334 to 877 s each on 16 vCPUs (AMD EPYC, Intel Xeon).", "melt and quench of the insulator on the channel with PET-MAD, 10 runs (224 atoms): 777 to 1,998 s each on 16 vCPUs (AMD EPYC, Intel Xeon).", "r²SCAN relaxation of the stack in our DFT code, 10 runs (224 atoms): 154 to 647 s each on 16 vCPUs (AMD EPYC, Intel Xeon)."]}